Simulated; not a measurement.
{"formula": "C4H3AgN2O", "space_group": "P2_1/c", "property": "orbital make-up of the electronic states", "method": {"name": "r²SCAN+rVV10, with Löwdin's projections of the states", "program": "our DFT code", "known_error": "In our tests on 61 crystals, our DFT code and VASP agreed within 0.05 eV on a centre and 1 point on a share nine times in ten, but another choice of orbitals often changes a share by 10 to 60% of itself, and typically moves a centre by 0.1 eV, or by 0.3 for an early metal's d and 0.7 for a metal's p."}, "notes": ["Our DFT code projects the states on free atoms' orbitals, made orthogonal by Löwdin's method, and our own script averages over energy, so counts and shares are approximate.", "A shell's centre is the mean energy of the middle 80% of its filled states, over all its element's atoms, and its marks are the means around their 10% and 90% points. Its count includes its share of the bonds, so a formally empty shell has one too.", "What a shell has below the lowest energy that is counted, as in the 2s bands of N, O and F, is left out, so its count can be short.", "Energies are from the valence-band top, and states are counted down to −12 eV. A shell may have gaps between its marks, so its centre is a mean and needn't be a level. Weight in a distant band can pull a mark far out, and the centre too.", "The shares of the highest filled and the lowest empty state are means over any states that are degenerate with them. Those within 0.3 eV can differ, since a flatter band nearby can outweigh that state.", "The rest of the states lies in shells that aren't named, such as most elements' outer s, or in no orbital, as between the atoms. Most metals' empty p shells aren't projected on, so their neighbours' counts and shares take in part of that weight.", "The remaining notes are on the crystal's structure and ground state.", "r²SCAN+rVV10 puts Cu's and Ag's filled d levels too high, so such a compound's gap is typically 0.6 to 1.1 eV too narrow, and can close."], "structure": {"cell": {"a": 7.391, "b": 5.295, "c": 12.61, "beta": 119.17}, "sites": [["Ag", "4e", 0.1308, 0.238, 0.0452], ["C", "4e", 0.1667, 0.1968, 0.8058], ["C", "4e", 0.2745, 0.6591, 0.4314], ["C", "4e", 0.3331, 0.6129, 0.2609], ["C", "4e", 0.3652, 0.7463, 0.361], ["O", "4e", 0.2679, 0.7156, 0.0138], ["N", "4e", 0.1869, 0.0796, 0.9039], ["N", "4e", 0.2254, 0.1085, 0.7282], ["H", "4e", 0.0955, 0.1185, 0.2873], ["H", "4e", 0.3883, 0.6806, 0.2008], ["H", "4e", 0.4536, 0.5795, 0.8866]], "relaxed_in": "r²SCAN+rVV10", "starting_structure": "a measured one from the Crystallography Open Database"}, "values": {"filled_shells": {"Ag 4d": {"electrons_per_atom": 9.8, "centre_eV": -2.24, "lower_mark_eV": -3.8, "upper_mark_eV": -0.9}, "C 2p": {"electrons_per_atom": 2.4, "centre_eV": -5.86, "lower_mark_eV": -9.5, "upper_mark_eV": -1.9}, "O 2p": {"electrons_per_atom": 4.7, "centre_eV": -3.52, "lower_mark_eV": -7.2, "upper_mark_eV": -0.9}, "N 2p": {"electrons_per_atom": 3.5, "centre_eV": -4.81, "lower_mark_eV": -9.5, "upper_mark_eV": -1.2}, "H 1s": {"electrons_per_atom": 0.6, "centre_eV": -6.5, "lower_mark_eV": -9.6, "upper_mark_eV": -3.6}}, "shares_within_0.3_eV_of_the_valence_band_top_percent": {"Ag 4d": 43, "N 2p": 24, "O 2p": 12, "C 2p": 10, "H 1s": 1, "the rest": 11}, "shares_within_0.3_eV_of_the_conduction_band_bottom_percent": {"C 2p": 68, "N 2p": 20, "O 2p": 1, "Ag 4d": 1, "the rest": 9}, "shares_of_the_highest_filled_state_percent": {"Ag 4d": 41, "N 2p": 26, "O 2p": 12, "C 2p": 10, "H 1s": 1, "the rest": 11}, "shares_of_the_lowest_empty_state_percent": {"C 2p": 69, "N 2p": 19, "Ag 4d": 1, "O 2p": 1, "the rest": 10}}, "ground_state": {"method": "r²SCAN+rVV10", "program": "our DFT code", "energy_above_hull_meV_per_atom": 249, "magnetic_order": "none"}, "notes_on_the_results": {"notes": ["The remaining notes are on the crystal's structure and ground state.", "Its volume ends 6% smaller than in the measured structure from which it began. The calculation leaves out thermal and zero-point expansion."]}, "run_times": {"this_property": ["Our DFT code, r²SCAN+rVV10 single point with density of states (44 atoms, 60 k-points, 440-point k-mesh for the density of states): 73 s on 16 vCPUs (AMD EPYC)."]}}